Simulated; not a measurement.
{"formula": "LaNi9Ge4", "space_group": "I4/mcm", "property": "optical response and colour of a metal", "method": {"name": "r²SCAN", "program": "dft", "known_error": "In our tests on 21 metals, its reflectance near 633 nm missed the measured one by 4 percentage points in the median, but by 19 to 28 in copper, TiN and AuAl₂, and in an earlier test by 38 in VN."}, "notes": ["The spectrum is that of independent particles, without local fields or spin–orbit coupling. The free electrons' damping isn't calculated, but taken as 0.1 eV. The transitions between bands are smeared by 0.1 eV, and their lifetimes, which would smooth peaks and dips, are left out.", "A reflectance is a flat surface's at normal incidence, and the colour is that of its mirror reflection in daylight. They and ε are means over polarisations. The film is free-standing and has that mean ε, and the sunlight is AM1.5G. The sphere is far smaller than the wavelength, and a value for a range is a mean over photon energy.", "r²SCAN misplaces the f levels of La, so the transitions from or to them are unreliable.", "The lowest plasmon is taken as the first energy at which ε₁ rises through zero with an ε₂ under 2, or under 5 if that zero is sharp. The strongest peak of energy loss can lie far higher. Over 8 eV ε₁ often grazes zero, so the plasmon can be many eV wide, and another zero could have counted. Its energy hasn't been tested against measurement."], "structure": {"cell": {"a": 7.924, "c": 11.67}, "sites": [["La", "4a", 0, 0, 0.25], ["Ni", "4d", 0, 0.5, 0], ["Ni", "16k", 0.0668, 0.2055, 0], ["Ni", "16l", 0.1238, 0.6238, 0.3185], ["Ge", "16l", 0.1737, 0.6737, 0.121]], "relaxed_in": "r²SCAN", "starting_structure": "a calculated one from the Materials Project"}, "values": {"unscreened_plasma_energy_of_free_electrons_eV": 2.83, "least_unscreened_plasma_energy_over_polarisations_eV": 2.57, "polarisation_of_plasmon_and_onset": "along c", "lowest_plasmon_eV": 15.95, "interband_onset_eV": null, "reflectance_percent": {"450 nm": 44, "550 nm": 51, "633 nm": 54, "650 nm": 54}, "permittivity_at_633_nm": {"ε1": -2.7, "ε2": 17}, "interband_ε2": {"0.5 eV": 120, "0.75 eV": 59, "1 eV": 31, "1.25 eV": 19, "1.5 eV": 16, "2 eV": 16, "3 eV": 11, "5 eV": 8.5}, "plasmonic_quality_−ε1/ε2_at_633_nm": 0.16, "colour_CIELAB": {"L*": 77, "a*": 1, "b*": 7, "C*": 8}, "sunlight_absorbed_by_an_opaque_piece_percent": 40, "daylight_through_a_10_nm_film_percent": 31, "width_of_hyperbolic_range_eV": 0.0, "absorption_of_a_small_sphere_in_water_um2_per_um3": {"400 to 700 nm": 19, "700 to 1350 nm": 6.7}, "mean_interband_ε2_from_800_to_2500_nm": 42}, "ground_state": {"method": "r²SCAN", "program": "dft", "energy_above_hull_meV_per_atom": 12, "magnetic_order": "none"}, "notes_on_the_results": {"notes": ["The free electrons' plasma energy is 2.83 eV (2.6 across c and 3.3 along c). The plasmon is given for light polarised along c, where the crystal conducts best. That polarisation's ε₁ first rises through zero at 1.51 eV, but with an ε₂ of 13 that is too damped to count as a plasmon. The lowest zero that is sharp, or has little loss, is the plasmon at 15.95 eV.", "For light polarised along c, the ε₂ of the transitions between bands is already over 1 at 0.3 eV, the lowest energy that is looked at, so no onset is given. A clear window, in which it stays under 1 just above the plasmon, is looked for only where the plasmon lies under 5 eV.", "At 633 nm, by axis, ε is −5.2 + 18i across c and 2.2 + 15i along c. Depending on the polarisation, it reflects 58% across c and 47% along c, a contrast of 11 points.", "The absorption of a small sphere of it in water has no strong, clear peak between 0.5 and 5 eV, but rises to 53 μm² per μm³ by 5 eV. The sphere's plasmon needs ε₁ near −3.5 and a small ε₂.", "From 2.22 eV to 3.26 eV, ε₁ is negative for one polarisation and positive for another, and that is the widest of several such stretches. But to count as hyperbolic it has to be larger in size than ε₂ in both, and no such range is 0.05 eV wide. Within that stretch it comes nearest at 2.54 eV, where ε is −1.9 + 11i across c and 2.0 + 12i along c."]}, "run_times": {"this_property": ["r²SCAN single point with independent-particle optics (28 atoms, 200 k-points, 100-point k-mesh for the optics, 460 bands, k·p interpolation between the k-points): 1.9 min on 16 vCPUs (Intel Xeon)."]}}